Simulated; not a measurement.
{"formula": "MnV5(PO4)6", "space_group": "P1", "property": "electric field gradients and quadrupole couplings", "method": {"name": "r²SCAN+U (U = 1.7 eV on Mn and 1 eV on V)", "program": "dft", "known_error": "In our tests on 74 crystals, none a known magnet or with a U, 83 quadrupole couplings lay typically 10% from the measured ones, but small ones can be far off, and in four salts with nearly degenerate d orbitals Fe's Mössbauer splittings were mostly 1.6 to 3 times too large."}, "notes": ["The gradients are for atoms at rest. Vzz is the tensor's principal value of largest size. A coupling is the size of eQVzz/h, for the isotope's tabulated quadrupole moment Q (Stone, IAEA, INDC(NDS)-0833, 2021). A site's number counts its element's sites in the structure's order.", "The gradients are those of the magnetic state, whose order, uneven filling of the orbitals or slight distortion can give a site a gradient or an asymmetry that the structure's symmetry forbids. Where it makes a site's atoms differ, the largest is given. An NQR line leaves out the hyperfine field of that order, which would split it.", "The remaining notes are on the crystal's structure and ground state.", "In our tests on oxides, the gap in r²SCAN with a U missed measured ones by 0.5 eV on average, and was about as often too wide as too narrow.", "r²SCAN+U can choose the wrong magnetic order, or give one to a crystal that really has none.", "With a U, an order of the d orbitals can distort a crystal far more than it really does."], "caution": "Some of these results are doubtful; see the notes after them.", "values": {"sites": {"Mn": {"Vzz_1e21_V_per_m2": 3.92, "asymmetry": 0.07, "isotope": "55Mn", "quadrupole_coupling_size_MHz": 31.2, "highest_NQR_line_MHz": 9.36}, "V1": {"Vzz_1e21_V_per_m2": -8.0, "asymmetry": 0.3, "Vzz_axis": "at 63° to its shortest bond (to O)", "isotope": "51V", "quadrupole_coupling_size_MHz": 10.1, "highest_NQR_line_MHz": 2.14}, "V2": {"Vzz_1e21_V_per_m2": -5.19, "asymmetry": 0.18, "Vzz_axis": "at 46° to its shortest bond (to O)", "isotope": "51V", "quadrupole_coupling_size_MHz": 6.53, "highest_NQR_line_MHz": 1.39}, "V3": {"Vzz_1e21_V_per_m2": -9.1, "asymmetry": 0.43, "Vzz_axis": "at 63° to its shortest bond (to O)", "isotope": "51V", "quadrupole_coupling_size_MHz": 11.4, "highest_NQR_line_MHz": 2.41}, "V4": {"Vzz_1e21_V_per_m2": -6.92, "asymmetry": 0.83, "Vzz_axis": "at 72° to its shortest bond (to O)", "isotope": "51V", "quadrupole_coupling_size_MHz": 8.7, "highest_NQR_line_MHz": 1.73}, "V5": {"Vzz_1e21_V_per_m2": -7.49, "asymmetry": 0.55, "Vzz_axis": "at 68° to its shortest bond (to O)", "isotope": "51V", "quadrupole_coupling_size_MHz": 9.42, "highest_NQR_line_MHz": 1.96}, "P1": {"Vzz_1e21_V_per_m2": -3.05, "asymmetry": 0.72}, "P2": {"Vzz_1e21_V_per_m2": -2.4, "asymmetry": 0.5}, "P3": {"Vzz_1e21_V_per_m2": -3.18, "asymmetry": 0.54}, "P4": {"Vzz_1e21_V_per_m2": -2.12, "asymmetry": 0.65}, "P5": {"Vzz_1e21_V_per_m2": -3.19, "asymmetry": 0.46}, "P6": {"Vzz_1e21_V_per_m2": -3.25, "asymmetry": 0.31}, "O1": {"Vzz_1e21_V_per_m2": 8.79, "asymmetry": 0.22, "isotope": "17O", "quadrupole_coupling_size_MHz": 5.44, "highest_NQR_line_MHz": 1.62}, "O2": {"Vzz_1e21_V_per_m2": 9.33, "asymmetry": 0.64, "isotope": "17O", "quadrupole_coupling_size_MHz": 5.77, "highest_NQR_line_MHz": 1.62}, "O3": {"Vzz_1e21_V_per_m2": 10.3, "asymmetry": 0.22, "isotope": "17O", "quadrupole_coupling_size_MHz": 6.35, "highest_NQR_line_MHz": 1.89}, "O4": {"Vzz_1e21_V_per_m2": 10.3, "asymmetry": 0.12, "isotope": "17O", "quadrupole_coupling_size_MHz": 6.38, "highest_NQR_line_MHz": 1.91}, "O5": {"Vzz_1e21_V_per_m2": 8.72, "asymmetry": 0.22, "isotope": "17O", "quadrupole_coupling_size_MHz": 5.4, "highest_NQR_line_MHz": 1.6}, "O6": {"Vzz_1e21_V_per_m2": 9.36, "asymmetry": 0.7, "isotope": "17O", "quadrupole_coupling_size_MHz": 5.79, "highest_NQR_line_MHz": 1.61}, "O7": {"Vzz_1e21_V_per_m2": 9.3, "asymmetry": 0.58, "isotope": "17O", "quadrupole_coupling_size_MHz": 5.76, "highest_NQR_line_MHz": 1.63}, "O8": {"Vzz_1e21_V_per_m2": 10.1, "asymmetry": 0.17, "isotope": "17O", "quadrupole_coupling_size_MHz": 6.24, "highest_NQR_line_MHz": 1.86}, "O9": {"Vzz_1e21_V_per_m2": 9.88, "asymmetry": 0.28, "isotope": "17O", "quadrupole_coupling_size_MHz": 6.11, "highest_NQR_line_MHz": 1.81}, "O10": {"Vzz_1e21_V_per_m2": 9.16, "asymmetry": 0.67, "isotope": "17O", "quadrupole_coupling_size_MHz": 5.67, "highest_NQR_line_MHz": 1.58}, "O11": {"Vzz_1e21_V_per_m2": 9.61, "asymmetry": 0.66, "isotope": "17O", "quadrupole_coupling_size_MHz": 5.95, "highest_NQR_line_MHz": 1.66}, "O12": {"Vzz_1e21_V_per_m2": 10.0, "asymmetry": 0.13, "isotope": "17O", "quadrupole_coupling_size_MHz": 6.2, "highest_NQR_line_MHz": 1.85}, "O13": {"Vzz_1e21_V_per_m2": 10.0, "asymmetry": 0.29, "isotope": "17O", "quadrupole_coupling_size_MHz": 6.22, "highest_NQR_line_MHz": 1.84}, "O14": {"Vzz_1e21_V_per_m2": 9.21, "asymmetry": 0.71, "isotope": "17O", "quadrupole_coupling_size_MHz": 5.7, "highest_NQR_line_MHz": 1.58}, "O15": {"Vzz_1e21_V_per_m2": 9.53, "asymmetry": 0.58, "isotope": "17O", "quadrupole_coupling_size_MHz": 5.9, "highest_NQR_line_MHz": 1.67}, "O16": {"Vzz_1e21_V_per_m2": 10.0, "asymmetry": 0.08, "isotope": "17O", "quadrupole_coupling_size_MHz": 6.21, "highest_NQR_line_MHz": 1.86}, "O17": {"Vzz_1e21_V_per_m2": 9.71, "asymmetry": 0.25, "isotope": "17O", "quadrupole_coupling_size_MHz": 6.01, "highest_NQR_line_MHz": 1.78}, "O18": {"Vzz_1e21_V_per_m2": 10.4, "asymmetry": 0.32, "isotope": "17O", "quadrupole_coupling_size_MHz": 6.45, "highest_NQR_line_MHz": 1.9}, "O19": {"Vzz_1e21_V_per_m2": 9.54, "asymmetry": 0.66, "isotope": "17O", "quadrupole_coupling_size_MHz": 5.91, "highest_NQR_line_MHz": 1.65}, "O20": {"Vzz_1e21_V_per_m2": 8.71, "asymmetry": 0.21, "isotope": "17O", "quadrupole_coupling_size_MHz": 5.39, "highest_NQR_line_MHz": 1.6}, "O21": {"Vzz_1e21_V_per_m2": 10.3, "asymmetry": 0.21, "isotope": "17O", "quadrupole_coupling_size_MHz": 6.37, "highest_NQR_line_MHz": 1.9}, "O22": {"Vzz_1e21_V_per_m2": 10.5, "asymmetry": 0.46, "isotope": "17O", "quadrupole_coupling_size_MHz": 6.48, "highest_NQR_line_MHz": 1.87}, "O23": {"Vzz_1e21_V_per_m2": 9.52, "asymmetry": 0.65, "isotope": "17O", "quadrupole_coupling_size_MHz": 5.9, "highest_NQR_line_MHz": 1.65}, "O24": {"Vzz_1e21_V_per_m2": 10.1, "asymmetry": 0.24, "isotope": "17O", "quadrupole_coupling_size_MHz": 6.24, "highest_NQR_line_MHz": 1.85}}}, "structure": {"cell": {"a": 8.341, "b": 8.349, "c": 8.448, "alpha": 61.4, "beta": 61.53, "gamma": 61.85}, "sites": [["Mn", "1a", 0, 0, 0], ["V", "1a", 0.208, 0.207, 0.2075], ["V", "1a", 0.3523, 0.3547, 0.3525], ["V", "1a", 0.4996, 0.4989, 0.4961], ["V", "1a", 0.7095, 0.7117, 0.7105], ["V", "1a", 0.8539, 0.8537, 0.8515], ["P", "1a", 0.103, 0.4026, 0.8012], ["P", "1a", 0.3086, 0.8978, 0.5976], ["P", "1a", 0.4033, 0.803, 0.1017], ["P", "1a", 0.5991, 0.3077, 0.8949], ["P", "1a", 0.8006, 0.1027, 0.4004], ["P", "1a", 0.8996, 0.6, 0.3063], ["O", "1a", 0.0347, 0.2568, 0.8194], ["O", "1a", 0.1015, 0.441, 0.287], ["O", "1a", 0.109, 0.8971, 0.7487], ["O", "1a", 0.1692, 0.3503, 0.9639], ["O", "1a", 0.2581, 0.823, 0.0333], ["O", "1a", 0.2638, 0.4307, 0.6013], ["O", "1a", 0.2891, 0.1008, 0.4416], ["O", "1a", 0.3496, 0.9657, 0.1708], ["O", "1a", 0.3678, 0.7433, 0.5137], ["O", "1a", 0.4283, 0.6021, 0.2623], ["O", "1a", 0.4419, 0.2872, 0.0953], ["O", "1a", 0.4614, 0.8603, 0.6697], ["O", "1a", 0.5174, 0.3661, 0.7398], ["O", "1a", 0.6001, 0.2626, 0.4282], ["O", "1a", 0.6064, 0.7957, 0.9477], ["O", "1a", 0.6692, 0.4628, 0.86], ["O", "1a", 0.7428, 0.5152, 0.3633], ["O", "1a", 0.7505, 0.108, 0.8978], ["O", "1a", 0.7926, 0.9458, 0.6007], ["O", "1a", 0.8214, 0.0371, 0.2542], ["O", "1a", 0.8614, 0.6664, 0.461], ["O", "1a", 0.9013, 0.7508, 0.1087], ["O", "1a", 0.9475, 0.6058, 0.7909], ["O", "1a", 0.9646, 0.1717, 0.35]], "relaxed_in": "r²SCAN+U (U = 1.7 eV on Mn and 1 eV on V)", "starting_structure": "a calculated one from the Alexandria database"}, "ground_state": {"method": "r²SCAN+U", "program": "dft", "energy_above_hull_meV_per_atom": 65, "magnetic_order": "ferrimagnetic", "kind_of_order_is_decided_in_this_method": false}, "notes_on_the_results": {"notes": ["By Löwdin's projections, V1's d orbitals hold 3.12 electrons, and dxy + dx²−y² − (dxz + dyz)/2 − dz² is −0.54, with z along the axis of Vzz; V3's d orbitals hold 3.10 electrons, and dxy + dx²−y² − (dxz + dyz)/2 − dz² is −0.58, with z along the axis of Vzz; V5's d orbitals hold 3.13 electrons, and dxy + dx²−y² − (dxz + dyz)/2 − dz² is −0.44, with z along the axis of Vzz. These counts move charge from anions to cations, so they compare only between sites with like neighbours, and to about 0.03 electron. A positive imbalance makes Vzz more positive, but uneven p orbitals, which aren't counted, often outweigh it.", "Where the asymmetry is near 1, Vzz's sign and axis say little.", "The remaining notes are on the crystal's structure and ground state.", "The crystal's relaxation began in space group R3 with 36 atoms in the primitive cell, and didn't keep that symmetry.", "The magnetic order is undecided, since the lowest states are too close to rank with confidence.", "The electrons with a U may settle in several states, and this is the lowest that a search found in this cell."]}, "run_times": {"this_property": ["r²SCAN+U single point with electric field gradients (36 atoms, 5×5×5 k-mesh, spin-polarised): 5.2 min on 16 vCPUs (AMD EPYC).", "r²SCAN+U single point (36 atoms, 5×5×5 k-mesh, spin-polarised): 4.9 min on 16 vCPUs (AMD EPYC).", "Together these used 2.7 vCPU-hours."]}}